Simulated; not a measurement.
{"formula": "LaZnSn2", "space_group": "P4/nmm", "property": "electric field gradients and quadrupole couplings", "method": {"name": "r²SCAN", "program": "dft", "known_error": "In our tests on 74 crystals, 83 quadrupole couplings of various elements lay typically 10% from the measured ones, and within 25% four times in five, though small ones can be far off."}, "notes": ["The gradients are for atoms at rest. Vzz is the tensor's principal value of largest size. A coupling is the size of eQVzz/h, for the isotope's tabulated quadrupole moment Q (Stone, IAEA, INDC(NDS)-0833, 2021). A site's number counts its element's sites in the structure's order.", "Spin–orbit coupling is left out, which can move the gradients at and beside Sn. In our tests it moved some heavy elements' by next to nothing, and Bi's in Bi₂Se₃ by over half."], "caution": "Some of these results are doubtful; see the notes after them.", "structure": {"origin_choice": 2, "cell": {"a": 4.472, "c": 10.399}, "sites": [["La", "2c", 0.25, 0.25, 0.2459], ["Zn", "2a", 0.75, 0.25, 0], ["Sn", "2b", 0.75, 0.25, 0.5], ["Sn", "2c", 0.25, 0.25, 0.8425]], "relaxed_in": "r²SCAN", "starting_structure": "a calculated one from the Alexandria database"}, "values": {"sites": {"La": {"Vzz_1e21_V_per_m2": 2.8, "asymmetry": 0.0, "Vzz_axis": "along c", "isotope": "139La", "quadrupole_coupling_size_MHz": 13.9, "highest_NQR_line_MHz": 2.98}, "Zn": {"Vzz_1e21_V_per_m2": -1.7, "asymmetry": 0.0, "isotope": "67Zn", "quadrupole_coupling_size_MHz": 5.02, "highest_NQR_line_MHz": 1.51}, "Sn1": {"Vzz_1e21_V_per_m2": -24.7, "asymmetry": 0.0}, "Sn2": {"Vzz_1e21_V_per_m2": 12.4, "asymmetry": 0.0}}}, "ground_state": {"method": "r²SCAN", "program": "dft", "energy_above_hull_meV_per_atom": 35, "magnetic_order": "none"}, "notes_on_the_results": {"notes": ["At Zn, Sn1 and Sn2, a coarser mesh of k-points may change the gradient by up to a quarter, or by 0.04 × 10²¹ V/m² where it is small."]}, "run_times": {"this_property": ["r²SCAN single point with electric field gradients (8 atoms, 1,960 k-points): 15 s on 16 vCPUs (AMD EPYC).", "r²SCAN single point with electric field gradients (8 atoms, 864 k-points): 25 s on 4 vCPUs (AMD EPYC).", "Together these used 5.7 vCPU-minutes."]}}